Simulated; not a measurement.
{"formula": "Sn4S5", "space_group": "I4/m", "property": "orbital make-up of the electronic states", "method": {"name": "r²SCAN+rVV10, with Löwdin's projections of the states", "program": "our DFT code", "known_error": "In our tests on 61 crystals, our DFT code and VASP agreed within 0.05 eV on a centre and 1 point on a share nine times in ten, but another choice of orbitals often changes a share by 10 to 60% of itself, and typically moves a centre by 0.1 eV, or by 0.3 for an early metal's d and 0.7 for a metal's p."}, "notes": ["Our DFT code projects the states on free atoms' orbitals, made orthogonal by Löwdin's method, and our own script averages over energy, so counts and shares are approximate.", "A shell's centre is the mean energy of the middle 80% of its filled states, over all its element's atoms, and its marks are the means around their 10% and 90% points. Its count includes its share of the bonds, so a formally empty shell has one too.", "Energies are from the Fermi level, and states are counted down to −17 eV. A shell may have gaps between its marks, so its centre is a mean and needn't be a level. Weight in a distant band can pull a mark far out, and the centre too.", "Densities of states are of both spins, and are converged to about 5%, except beside narrow peaks and in dips. Those at the Fermi level are averaged over about 0.1 eV, so beside a steep edge they take in its tail.", "The rest of the states lies in shells that aren't named, such as most elements' outer s, or in no orbital, as between the atoms.", "These states are calculated without spin–orbit coupling, which would split Sn 5p."], "structure": {"cell": {"a": 8.82, "c": 5.563}, "sites": [["Sn", "8h", 0.0942, 0.2928, 0], ["S", "2a", 0, 0, 0], ["S", "8h", 0.191, 0.5992, 0]], "relaxed_in": "r²SCAN+rVV10", "starting_structure": "a calculated one from the Alexandria database"}, "values": {"filled_shells": {"Sn 5s": {"electrons_per_atom": 1.7, "centre_eV": -6.09, "lower_mark_eV": -10.6, "upper_mark_eV": -0.6}, "Sn 5p": {"electrons_per_atom": 1.8, "centre_eV": null, "lower_mark_eV": null, "upper_mark_eV": -1.7}, "S 3p": {"electrons_per_atom": 4.6, "centre_eV": -3.51, "lower_mark_eV": -6.9, "upper_mark_eV": -1.3}}, "states_at_the_fermi_level_per_eV_per_atom": 0.37, "mean_states_per_eV_per_atom_in_ranges_from_the_fermi_level": {"−1.5 to 0 eV": 0.34, "−0.3 to 0 eV": 0.41, "0 to 0.3 eV": 0.36, "0 to 1.5 eV": 0.15}, "shares_at_the_fermi_level_percent": {"S 3p": 49, "Sn 5s": 31, "Sn 5p": 15, "the rest": 6}, "states_at_the_fermi_level_per_eV_per_atom_of_its_element": {"Sn 5s": 0.26, "Sn 5p": 0.12, "S 3p": 0.32}}, "ground_state": {"method": "r²SCAN+rVV10", "program": "our DFT code", "energy_above_hull_meV_per_atom": 105, "magnetic_order": "none"}, "notes_on_the_results": {"notes": ["Part of Sn 5p lies far down, among the s bands, which pull its lower mark down to −13.7 eV, and can pull its centre too, which comes out at −5.63 eV, so neither is given as a value.", "Within 1.5 eV of the Fermi level the density of states, per eV and atom and averaged over about 0.1 eV, is highest (0.47) at −0.50 eV. Within 1.5 eV of the Fermi level it is lowest (0.011) at +1.25 eV."]}, "run_times": {"this_property": ["Our DFT code, r²SCAN+rVV10 single point with density of states (9 atoms, 8×8×8 k-mesh, 14×14×14 k-mesh for the density of states): 34 s on 16 vCPUs (AMD EPYC)."]}}